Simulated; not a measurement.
{"formula": "ZnAlAsSe", "space_group": "R3m", "property": "point defect", "of": {"defect": "As vacancy"}, "method": {"name": "r²SCAN supercell at one k-point, searched from several starting structures in PBEsol, corrected for its size, and set against HSE06's band edges", "program": "VASP 6.6.1, with our DFT code for the band edges and the permittivity, and pydefect 0.10.1 for the correction", "known_error": "Seven anion vacancies' levels were 0.6 eV from measured ones on average; formation energies were 0.5 eV off for Schottky and Frenkel pairs, nearly all in halides, and a like calculation of neutral oxygen vacancies was 0.8 eV off."}, "notes": ["The remaining notes are on the crystal's structure and ground state.", "The gap in r²SCAN is typically 20 to 30% too narrow, by our tests."], "caution": "Some of these results are doubtful; see the notes after them.", "structure": {"cell": {"a": 4.011, "c": 19.629}, "sites": [["Zn", "3a", 0, 0, 0], ["Al", "3a", 0, 0, 0.496], ["As", "3a", 0, 0, 0.1234], ["Se", "3a", 0, 0, 0.6205]], "relaxed_in": "r²SCAN", "starting_structure": "a calculated one, made by putting other elements into a structure from the Materials Project or the Crystallography Open Database and relaxing it with the learned potential PET-OMat"}, "values": {"host_band_gap_eV": 2.42, "stable_charges": [3, 1, -1, -3], "further_charges_may_be_stable": true, "transition_levels": [{"charges": "+3/+1", "above_valence_band_eV": 0.54, "below_conduction_band_eV": 1.88}, {"charges": "+1/-1", "above_valence_band_eV": 1.21, "below_conduction_band_eV": 1.2}, {"charges": "-1/-3", "above_valence_band_eV": 2.37, "below_conduction_band_eV": 0.05}], "formation_energy_with_fermi_level_at_valence_band_top_eV": {"+3": 1.01, "+2": 1.66, "+1": 2.09, "0": 3.32, "-1": 4.51, "-2": 6.99, "-3": 9.25}, "formation_energy_with_fermi_level_in_mid_gap_eV": 3.29, "growth_for_these_energies": {"favours_the_defect": "most", "chemical_potentials_from_elements_at_0_K_eV": {"As": -1.19}, "in_equilibrium_with": ["elemental Zn", "solid AlAs from the Materials Project", "solid ZnAl₂Se₄ from the Materials Project"]}, "opposite_growth": {"chemical_potentials_from_elements_at_0_K_eV": {"As": 0.0}, "in_equilibrium_with": ["elemental As"], "adds_to_formation_energy_eV": 1.19}, "capture_of_a_carrier": {"charge_before": 0, "captures": "electron", "zero_phonon_line_eV": 1.23, "relaxation_energy_eV": 0.91, "mean_phonon_energy_meV": null, "huang_rhys_factor": null, "classical_barrier_to_nonradiative_capture_eV": null, "emission_peak_if_radiative_eV": null, "emission_width_at_300_K_eV": null}}, "ground_state": {"method": "r²SCAN", "program": "our DFT code", "energy_above_hull_meV_per_atom": 1, "magnetic_order": "none"}, "notes_on_the_results": {"notes": ["Charges from +3 to −3 were calculated, in a supercell of 48 atoms whose images lie 10.6 Å apart. There, at one mean-value k-point, away from Γ, VASP relaxed 19 defect structures with PBEsol, and then, with r²SCAN, the best at each charge that the defect held. A relaxation stops, often at its first step in the second functional, once it is predicted to gain under 4 meV more in the first or 8 meV in the second, and that gain is counted. One that runs out of steps may have up to 50 meV left. The size correction (after Kumagai and Oba) uses a static permittivity of 10.0.", "Aligned by the mean electrostatic potential, HSE06's valence-band top lies 0.25 eV below r²SCAN's, and its conduction-band bottom 0.17 eV above r²SCAN's, whose gap is 2.00 eV with the supercell's settings. Unless it is said below, a deep level stays put while those edges move, so its depth changes by that edge's shift.", "The level (+3/+1) takes more than one electron at once (negative U), and there the charge +2 lies 0.11 eV higher. The level (+1/−1) takes more than one electron at once, but there the charge 0 lies 0.02 eV higher, so near that a negative U isn't shown. The level (−1/−3) takes more than one electron at once (negative U), and there the charge −2 lies 0.10 eV higher.", "At a charge of +3, its nearest Zn (at first 2.42 Å away) moves about 0.7 Å outwards, and its 3 nearest Al (at first 2.44 Å away) move about 0.6 Å outwards. At a charge of +1, its nearest Zn (at first 2.42 Å away) moves about 0.65 Å outwards, and its 3 nearest Al (at first 2.44 Å away) move by 0.1 to 0.3 Å inwards. At a charge of −1, one Zn atom nearby moves 1.1 Å, and then has 1 Al at 2.56 Å and 2 Se at 2.62 Å. At a charge of −3, one Al atom nearby moves 1.3 Å towards the site, and then has 1 Zn at 2.51 Å, 2 Al at 2.62 Å, 2 As at 2.83 Å and 1 Se at 3.05 Å.", "These energies put the crystal 1 meV per atom above its competing phases of other formulas, which is within the functional's error, so it is taken as level with them, which narrows the chemical potentials' range or fixes them.", "At a charge of 0 the defect can capture an electron from the conduction-band bottom, which frees 1.23 eV. The atoms then rearrange, by 15.2 amu^½ Å in mass-weighted distance, and give 0.91 eV to phonons, so the emission peaks at 0.32 eV. Of that relaxation, 0.07 eV is the correction for the cell's size, mostly for the ions' polarisation beyond it. The motion and its forces are only those within the cell. An atom moves by 1.5 Å or more, so that distance is too long if a like site lies nearer. By the forces that set off that motion, the phonons' mean energy is 19 meV, and so the Huang–Rhys factor is 49. That makes the band 0.31 eV wide at half its height in the cold, and 0.52 eV at 300 K. The two states' parabolas cross 0.03 eV up, which is the classical barrier to capture without light. Any error in HSE06's gap passes into these energies. This capture is at the level (0/−1), 1.19 eV above the valence-band top and 1.23 eV below the conduction-band bottom. That isn't among the levels above, since the state at a charge of 0 misses being stable by 0.02 eV where it comes nearest. In that state, with one unpaired electron and 53% of the atoms' spin on two Al, its nearest Zn (at first 2.42 Å away) moves about 0.65 Å outwards, and its 3 nearest Al (at first 2.44 Å away) move by 0.2 to 0.6 Å inwards. One pair of parabolas doesn't describe so long a move, so the phonons' energy, the Huang–Rhys factor and the barrier can't be trusted. By these energies so much of what the capture frees goes to phonons that it would hardly give light, so its peak and width are only for information. In our tests in GaN, this method's emission peaks were 0.15 to 0.9 eV too low.", "That near the conduction-band bottom, and at so high a charge, (−1/−3) may not lie in the gap at all, given the error of the correction for the cell's size.", "With the Fermi level at the valence-band top, Se on As's site and a distant vacancy of Se together cost 1.6 eV less, so there this vacancy may turn into such a pair.", "The size correction reaches 2.0 eV, so the energy at a charge of −3 is less sure. The level (−1/−3) lies inside r²SCAN's own conduction band, and would leave the gap if it moved with that edge to HSE06's. Only the nearest neighbours are listed, so longer bonds may be left out. HSE06 often makes so wide a gap too narrow, by a few tenths of an eV or, in the widest, by over 2 eV, so levels may lie further from one edge or both than is given, and one just inside the true gap may be missed. The edges' error also passes into the formation energies of charged states, and of those with a shallow or localised carrier."]}, "run_times": {"this_property": ["Our DFT code, r²SCAN single point (4 atoms, 108 k-points): 3 s on 4 vCPUs (AMD EPYC 9R45).", "Our DFT code, HSE06 single point (4 atoms, 108 k-points): 9 s on 16 vCPUs (AMD EPYC).", "Our DFT code, r²SCAN single point with band energies (4 atoms, 196 k-points, bands at 4 k-points): 8 s on 4 vCPUs (AMD EPYC).", "Our DFT code, r²SCAN DFPT Γ-point phonons, permittivity and Born charges with their ground state (4 atoms, 196 k-points, further k-points of its own for the field's response): 57 s on 4 vCPUs (Intel Xeon 6975P-C).", "pydefect, finite-size charge corrections, 24 runs: 2 to 3 s each on 4 vCPUs (AMD EPYC), summing to 57 s.", "Its runs, timed or not, include those on the perfect crystal, and any on an element, but not those behind its hull of competing phases."]}}